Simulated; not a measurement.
{"formula": "Sc5Ge3", "space_group": "P6_3/mcm", "property": "relaxed structure and ground state", "method": {"name": "BLYP", "program": "dft", "in_general": "The crystal is relaxed with density functional theory in a plane-wave PAW code, using BLYP, a GGA functional, with spin. DFT starts from a learned potential's guess (PET-MAD or PET-OMat) where that lies near the starting structure, and from the starting structure too where the guess goes far. A few collinear magnetic orders are tried wherever a moment survives, and the relaxation keeps the starting symmetry unless such an order lowers it. All this is at 0 K, for perfectly ordered crystals, without zero-point energy, spin–orbit coupling, a Hubbard U or long-range dispersion forces."}, "structure": {"cell": {"a": 8.029, "c": 6.016}, "sites": [["Sc", "4d", "1/3", "2/3", 0], ["Sc", "6g", 0.2402, 0, 0.25], ["Ge", "6g", 0.608, 0, 0.25]], "relaxed_in": "BLYP", "starting_structure": "a calculated one from the Materials Project", "before_relaxation": {"space_group": "P6_3/mcm", "cell": {"a": 7.943, "c": 5.912}, "sites": [["Sc", "4d", "1/3", "2/3", 0], ["Sc", "6g", 0.2408, 0, 0.25], ["Ge", "6g", 0.6067, 0, 0.25]]}}, "values": {"volume_Å3_per_atom": 20.99, "density_g_per_cm3": 4.38, "formation_energy_eV_per_atom": -0.775, "band_gap_eV": 0.0, "magnetic_order": "none"}, "notes_on_the_results": {"notes": ["Relaxed Sc₅Ge₃: space group P6_3/mcm, 16 atoms in the primitive cell, 20.99 Å³ per atom, 4.38 g/cm³", "Neighbours: Sc1 has 6 Ge at 2.90 Å and 8 Sc (2 at 3.01 and 6 at 3.46 Å). Sc2 has 5 Ge (2 at 2.75, 1 at 2.95 and 2 at 3.25 Å) and 10 Sc (2 at 3.34, 4 at 3.46 and 4 at 3.57 Å). Ge has 9 Sc at 2.75 to 3.25 Å. The shortest Ge–Ge distance is 3.47 Å.", "Formation energy: −0.775 eV per atom, from hcp Sc (space group P6_3/mmc) and Ge (space group Fd-3m).", "Magnetism: no moments. No lower state came from starting with parallel or opposed spins.", "Band gap (BLYP): none, so it is a metal. The density of states at the Fermi level, averaged over about 0.1 eV, is 0.62 per eV per atom."]}, "run_times": {"this_calculation": ["BLYP single point, 10 runs (16 atoms): from 24 s (6×6×6 k-mesh, light settings) to 76 s (150 k-points, spin-polarised, light settings) on 4 vCPUs (Intel Xeon), summing to 7.4 min.", "BLYP single point, 3 runs (spin-polarised, light settings): from 22 s (16 atoms, 150 k-points) to 43 s (32 atoms, 108 k-points) on 16 vCPUs (AMD EPYC), summing to 97 s.", "BLYP relaxation (16 atoms, 175 k-points, 5 steps): 13 s on 16 vCPUs (Intel Xeon).", "BLYP single point with band energies (16 atoms, 175 k-points, bands at 78 k-points): 9 s on 16 vCPUs (AMD EPYC).", "Together these used 61 vCPU-minutes."]}}